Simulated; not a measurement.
{"formula": "TiBr3", "space_group": "P-1", "property": "relaxed structure and formation energy", "method": {"name": "r²SCAN+U+rVV10 (U = 1.4 eV on Ti)", "program": "dft", "known_error": "On oxides and halides with a U in our tests, it missed measured formation enthalpies by 0.03 eV per atom and volumes by 2% on average. Its competing phases and elements may have used any of our builds. Put on one zero, their energies agreed within 0.13 meV per atom in nine of ten, but about one magnetic run in fifty ended in another state."}, "notes": ["A learned potential took the relaxation's first steps, and DFT finished it. No distortion of lower symmetry was looked for, except any that an order of spins or orbitals brings, so the crystal may be unstable against one.", "The hull is built from a list of measured and predicted phases of these elements, in the same method. Most of those were relaxed by a learned potential and then loosely by DFT, which in a few left the potential's cell as it was.", "The energies of the metals with a U, and of O₂, F₂ and Cl₂, each have a shift that is fitted to measured formation enthalpies.", "A label such as Br1 counts that element's sites, in the structure's order.", "The formation energy is relative to Ti's fitted energy and solid Br₂.", "In our tests on five chlorides and bromides, the gap in r²SCAN with a U was up to 1.5 eV too narrow.", "r²SCAN+U+rVV10 can choose the wrong magnetic order, or give one to a crystal that really has none.", "A U can give moments to a compound with one d electron that really has none, as it does the metal SrVO₃, and VO₂, whose ions really pair.", "With a U, an order of the d orbitals can distort a crystal far more than it really does."], "caution": "Some of these results are doubtful; see the notes after them.", "values": {"formation_energy_eV_per_atom": -1.432, "energy_above_hull_meV_per_atom": 0, "band_gap_eV": 1.55, "gap_is_direct": false, "least_direct_gap_eV": 1.58, "density_g_per_cm3": 4.17, "volume_Å3_per_atom": 28.65, "magnetic_order": "ferromagnetic", "kind_of_order_is_decided_in_this_method": false, "net_moment_μB_per_formula_unit": 1.0, "dimensions_of_bonding": 2, "is_polar": false, "nearest_neighbours_Å": {"Ti–Br": 2.54}, "neighbours": {"Ti": "6 Br (2 at 2.54, 2 at 2.59 and 2 at 2.66 Å) [TiBr₆ octahedron, angles 86 to 94°]", "Br1": "2 Ti at 2.54 and 2.66 Å (94° apart)", "Br2": "2 Ti at 2.59 Å (93° apart)", "Br3": "2 Ti at 2.54 and 2.66 Å (94° apart)"}, "shortest_distances_of_other_pairs_Å": {"Ti–Ti": 3.74}, "lowest_mixture_of_other_formulas": [{"formula": "Ti3Br8", "space_group": "C2/m", "share_of_atoms": 0.688, "formation_energy_eV_per_atom": -1.434, "structure_is_from": "our own calculations"}, {"formula": "TiBr4", "space_group": "C2/c", "share_of_atoms": 0.312, "formation_energy_eV_per_atom": -1.248, "structure_is_by_analogy": true}], "energy_above_that_mixture_meV_per_atom": -56}, "measured": ["Measured at an unlisted temperature: a = 6.424 Å, b = 6.443 Å, c = 7.236 Å, α = 90.13°, β = 116.19° and γ = 119.95° (Zhurnal Neorganicheskoi Khimii 39, 374, 1994; COD 1535702). The relaxed volume is 2.7% larger. In the measured cell, the relaxed fractional coordinates put every atom within 0.06 Å of its measured place.", "The calculation began from the structure of COD 1535636 (Zhurnal Neorganicheskoi Khimii 35, 882, 1990).", "Measured on TiBr3 (rhombohedral, R-3): density 4.24 g/cm³ (X-ray diffraction).", "Measured on TiBr3 (phase not stated): density 4.24 g/cm³ (293 K, pycnometry).", "Measured on TiBr3 (phase not stated): formation enthalpy -548.5 kJ/mol (298 K).", "Measured on TiBr3 (phase not stated): formation enthalpy -550.2 kJ/mol (298.15 K).", "Measured: volume 27.89 Å³/atom (diffraction)."], "structure": {"cell": {"a": 6.449, "b": 6.59, "c": 7.203, "alpha": 90.98, "beta": 116.03, "gamma": 119.29}, "sites": [["Ti", "2i", 0.1632, 0.3258, 0.0007], ["Br", "2i", 0.014, 0.4308, 0.2409], ["Br", "2i", 0.3105, 0.0794, 0.2406], ["Br", "2i", 0.3351, 0.2698, 0.7589]], "relaxed_in": "r²SCAN+U+rVV10 (U = 1.4 eV on Ti)", "before_relaxation": {"source": "a measured one from the Crystallography Open Database", "space_group": "R-3", "cell": {"a": 6.478, "c": 18.632}, "sites": [["Ti", "6c", 0, 0, 0.1664], ["Br", "18f", 0.0006, 0.3482, 0.4203]]}}, "notes_on_the_results": {"notes": ["Another state ties with parallel spins, which are shown by convention.", "The crystal's relaxation began in space group R-3 with 8 atoms in the primitive cell, and didn't keep that symmetry.", "Through its 6 Br, Ti shares edges with 3 Ti.", "The strongest bonds, judged by their lengths, form layers, and the shortest contact between those is Br–Br at 3.83 Å.", "The TiBr₄ in the mixture lies 12 meV per atom below a measured form, which is in space group Pa-3 (COD 1535632).", "Another structure of this formula, one built by analogy with a form of TiCl₃, in space group C2/c, is level with the crystal, and has nearly the same volume.", "The magnetic order is undecided, since the lowest states are too close to rank with confidence.", "The gap depends on the order: in r²SCAN+U+rVV10 and on the same k-points, another state, with opposed spins and no net moment, has a gap that is 0.09 eV wider.", "Occupations of the d shells' natural orbitals, out of 1 for each spin, with U = 1.4 eV on Ti: Ti, majority 0.99, 0.32, 0.23, 0.11 × 2 and minority 0.25, 0.22, 0.09 × 2, 0.06.", "The electrons with a U may settle in several states, and this is the lowest that a search found in this cell. The orbitals with a U have less symmetry than the starting structure, and the atoms were free to follow.", "The band gap is indirect, from a point near k = (0.27, 0.26, 0.07) to the zone-boundary point k = (0.5, −0.5, 0). Both edges of the gap belong to the majority spin. The least direct gap within one spin lies at the zone-boundary point k = (0.5, −0.5, 0). Here k is in the reciprocal axes of the conventional cell."]}, "run_times": {"relaxation_and_ground_state": ["r²SCAN+U+rVV10 single point, 12 runs (8 atoms): from 9 s (50 k-points, spin-polarised) to 30 s (48 k-points, spin-polarised) on 4 vCPUs (AMD EPYC), summing to 4.1 min.", "r²SCAN+U+rVV10 single point, 16 runs (spin-polarised, light settings): from 11 s (16 atoms, 24 k-points) to 27 s (32 atoms, 15 k-points) on 16 vCPUs (AMD EPYC), summing to 3.9 min.", "r²SCAN+U+rVV10 search for the lowest filling of the orbitals, 3 runs (8 atoms, spin-polarised, light settings): from 69 s to 5.0 min (both of those: 12 k-points) on 4 vCPUs (AMD EPYC), summing to 9.2 min.", "r²SCAN+U+rVV10 relaxation, 9 runs (spin-polarised): from 24 s (8 atoms, 48 k-points, 11 steps) to 2.6 min (32 atoms, 64 k-points, 2 steps) on 16 vCPUs (AMD EPYC), summing to 9.3 min.", "r²SCAN+U+rVV10 single point with band energies, 3 runs (8 atoms, 256 k-points, spin-polarised): from 20 s (bands at 15 k-points) to 25 s (bands at 76 k-points) on 16 vCPUs (AMD EPYC), summing to 68 s.", "Together these used 4.7 vCPU-hours."]}}